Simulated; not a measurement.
{"formula": "SnS", "space_group": "Pnma", "property": "relaxed structure and ground state", "method": {"name": "optB86b-vdW", "program": "VASP 6.6.1", "in_general": "The crystal is relaxed with density functional theory in VASP, a plane-wave PAW code, using optB86b-vdW, a nonlocal van der Waals functional, with spin. DFT starts from a learned potential's guess (PET-MAD or PET-OMat) where that lies near the starting structure, and from the starting structure too where the guess goes far. A few collinear magnetic orders are tried wherever a moment survives, and the relaxation keeps the starting symmetry unless such an order lowers it. All this is at 0 K, for perfectly ordered crystals, without zero-point energy, spin–orbit coupling or a Hubbard U. VASP gives the energies, forces and stresses, and our own optimiser moves the atoms and the cell, with the stress corrected for the finite cutoff."}, "structure": {"cell": {"a": 11.254, "b": 4.012, "c": 4.322}, "sites": [["Sn", "4c", 0.1194, 0.25, 0.118], ["S", "4c", 0.3521, 0.25, 0.0252]], "relaxed_in": "optB86b-vdW", "starting_structure": "a measured one from the Crystallography Open Database", "before_relaxation": {"space_group": "Pnma", "cell": {"a": 11.2, "b": 3.987, "c": 4.334}, "sites": [["Sn", "4c", 0.1194, 0.25, 0.1198], ["S", "4c", 0.3508, 0.25, 0.0207]]}}, "values": {"volume_Å3_per_atom": 24.39, "density_g_per_cm3": 5.13, "formation_energy_eV_per_atom": -0.538, "band_gap_eV": 0.78, "least_direct_gap_eV": 0.91, "magnetic_order": "none"}, "measured": ["Measured at an unlisted temperature: a = 11.200 Å, b = 3.987 Å and c = 4.334 Å (Zeitschrift für Kristallographie 148, 295, 1978; COD 8104281). The relaxed volume is 0.8% larger. In the measured cell, the relaxed fractional coordinates put every atom within 0.03 Å of its measured place."], "notes_on_the_results": {"notes": ["Relaxed SnS: space group Pnma, 8 atoms in the primitive cell, 24.39 Å³ per atom, 5.13 g/cm³", "Neighbours: Sn has 5 S (1 at 2.65, 2 at 2.69 and 2 at 3.27 Å) [SnS₃ trigonal pyramid; 1 more S at 3.38 Å]. S has 5 Sn (1 at 2.65, 2 at 2.69 and 2 at 3.27 Å). The shortest Sn–Sn distance is 3.51 Å.", "The strongest bonds, judged by their lengths, form layers, and the shortest contact between those is Sn–S at 3.38 Å.", "Formation energy: −0.538 eV per atom, from white Sn (space group I4_1/amd; optB86b-vdW puts this form 23 meV per atom lower than grey Sn) and orthorhombic S₈ (space group Fddd).", "Magnetism: no moments survive from a start with parallel spins.", "Band gap (optB86b-vdW): 0.78 eV, indirect, from a point near k = (0, 0, 0.43) to a point near k = (0, 0.33, 0). The least direct gap is 0.91 eV, at a point near k = (0, 0.32, 0). Here k is in the reciprocal axes of the conventional cell."]}, "run_times": {"this_calculation": ["VASP, optB86b-vdW single point (8 atoms, 24 k-points, spin-polarised, light settings): 45 s on 16 vCPUs (Intel Xeon).", "The learned potential PET-OMat, finite-difference Hessian to precondition DFT's relaxation, 3 runs (8 atoms): 8 to 10 s each on 4 vCPUs (Intel Xeon), summing to 27 s.", "VASP, optB86b-vdW relaxation, 3 runs (8 atoms): from 2.1 min (50 k-points, 4 steps) to 3.1 min (100 k-points, 4 steps) on 16 vCPUs (AMD EPYC), summing to 7.7 min.", "VASP, optB86b-vdW single point with band energies (8 atoms, 100 k-points, bands at 199 k-points): 3.3 min on 16 vCPUs (AMD EPYC).", "Together these used 3.2 vCPU-hours."]}}